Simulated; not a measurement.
{"formula": "HgTe", "space_group": "Fm-3m", "property": "surface energy and work function", "of": {"face": "(2 1 0)", "termination": "half a plane of HgTe, with HgTe at 1.35 Å beneath it as cut"}, "method": {"name": "r²SCAN+rVV10 on a slab", "program": "dft", "known_error": "In our r²SCAN tests, work functions were 0.2 eV too low on average and up to 0.7 (37 faces of 16 crystals), and five elements' mean surface energies within 21% of measurement; compounds' are untested."}, "notes": ["The surface stress is rough: in our test on one face of a metal, it went from 0.8 to 1.9 N/m with the mesh and the thickness.", "The cut leaves half of one plane on each side, and a face that ends in a whole plane can have very different values.", "The cut breaks 14.7 Hg–Te (3.02 Å) bonds per nm², for the two new faces together.", "The slab is bare and stoichiometric. A learned potential (PET-OMat) chose its cut and starting positions, from which r²SCAN+rVV10 relaxed it, with its middle held. A reconstruction may have been missed, and no other thickness was tried.", "The values leave out spin–orbit coupling.", "The remaining notes are on the crystal's structure and ground state.", "A real form can lie above another if it is made at high pressure or temperature. DFT can also misrank two forms, as r²SCAN puts rutile above anatase, and hcp Co above bcc."], "structure": {"cell": {"a": 6.045}, "sites": [["Hg", "4a", 0, 0, 0], ["Te", "4b", 0.5, 0.5, 0.5]], "relaxed_in": "r²SCAN+rVV10", "starting_structure": "a calculated one from the Materials Project", "slab": {"atoms": 48, "thickness_A": 16.2, "surface_cell": {"a": 6.04, "b": 13.52, "gamma": 90.0}}}, "values": {"surface_energy_J_per_m2": 0.48, "work_function_eV": 4.96, "tensile_surface_stress_averaged_over_directions_N_per_m": 0.8, "outer_atoms_move_out_from_slab_middle_A": {"Hg": -0.21, "Te": 0.0}}, "measured": ["Measured on HgTe (F-43m): work function 5.9 eV."], "ground_state": {"method": "r²SCAN+rVV10", "program": "dft", "energy_above_hull_meV_per_atom": 94, "magnetic_order": "none"}, "notes_on_the_results": {"notes": ["Another cut of this face gives 0.45 J/m².", "The remaining notes are on the crystal's structure and ground state.", "The crystal lies 94 meV per atom above another structure of this formula, a measured one (COD 1537778) in space group F-43m."]}, "run_times": {"this_property": ["The learned potential PET-OMat, first guess at the structure, which DFT may not use (2 atoms): 12 s on 4 vCPUs (AMD EPYC).", "The learned potential PET-OMat, screening and relaxations of candidate slabs, 4 runs (at most 112 atoms): from 62 s to 2.5 min (both of those: 1 face) on 16 vCPUs (AMD EPYC), summing to 6.8 min.", "r²SCAN+rVV10 relaxation in a fixed cell, 5 runs (cell with vacuum): from 9 s (10 atoms, 81 k-points, 4 steps) to 85 s (48 atoms, 18 k-points, 5 steps) on 16 vCPUs (AMD EPYC), summing to 3.5 min.", "r²SCAN+rVV10 single point, 5 runs: from 20 s (2 atoms, 3,888 k-points) to 72 s (48 atoms, 36 k-points, cell with vacuum) on 16 vCPUs (AMD EPYC), summing to 3.4 min.", "r²SCAN+rVV10 single point, 5 runs: from 26 s (10 atoms, 169 k-points, cell with vacuum) to 60 s (4 atoms, 1,953 k-points) on 4 vCPUs (AMD EPYC), summing to 3.5 min.", "Together these used 3.9 vCPU-hours.", "These runs were for 5 cuts of its faces together."]}}